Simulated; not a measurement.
{"formula": "Sr2MgSbO6", "space_group": "Fm-3m", "property": "orbital make-up of the electronic states", "method": {"name": "r²SCAN, with Löwdin's projections of the states", "program": "our DFT code", "known_error": "In our tests on 61 crystals, our DFT code and VASP agreed within 0.05 eV on a centre and 1 point on a share nine times in ten, but another choice of orbitals often changes a share by 10 to 60% of itself, and typically moves a centre by 0.1 eV, or by 0.3 for an early metal's d and 0.7 for a metal's p."}, "notes": ["Our DFT code projects the states on free atoms' orbitals, made orthogonal by Löwdin's method, and our own script averages over energy, so counts and shares are approximate.", "A shell's centre is the mean energy of the middle 80% of its filled states, over all its element's atoms, and its marks are the means around their 10% and 90% points. Its count includes its share of the bonds, so a formally empty shell has one too.", "What a shell has below the lowest energy that is counted, as in the 2s bands of N, O and F, is left out, so its count can be short.", "Energies are from the Fermi level, and states are counted down to −12 eV, or −17 for Sb 5s. A shell may have gaps between its marks, so its centre is a mean and needn't be a level. Weight in a distant band can pull a mark far out, and the centre too.", "Densities of states are of both spins, and are converged to about 5%, except beside narrow peaks and in dips. Those at the Fermi level are averaged over about 0.1 eV, so beside a steep edge they take in its tail.", "The rest of the states lies in shells that aren't named, such as most elements' outer s, or in no orbital, as between the atoms. Most metals' empty p shells aren't projected on, so their neighbours' counts and shares take in part of that weight.", "The empty d shell of Sr is projected on for the shares, and not for the counts.", "The d shell of Sr is wide enough to take in part of the neighbours' states, so its weight at the Fermi level can be too high.", "These states are calculated without spin–orbit coupling, which would split Sb 5p.", "The remaining notes are on the crystal's structure and ground state.", "r²SCAN can give a metal moments that are too large, or that the real one lacks, and can choose the wrong order."], "caution": "The crystal's structure or ground state is in some doubt; see the notes after the results.", "values": {"filled_shells": {"Sb 5s": {"electrons_per_atom": 0.6, "centre_eV": -7.4, "lower_mark_eV": -7.9, "upper_mark_eV": -7.1}, "Sb 5p": {"electrons_per_atom": 1.0, "centre_eV": -4.23, "lower_mark_eV": -5.0, "upper_mark_eV": -2.9}, "O 2p": {"electrons_per_atom": 5.2, "centre_eV": -1.86, "lower_mark_eV": -4.5, "upper_mark_eV": -0.5}}, "states_at_the_fermi_level_per_eV_per_atom": 0.4, "mean_states_per_eV_per_atom_in_ranges_from_the_fermi_level": {"−1.5 to 0 eV": 0.96, "−0.3 to 0 eV": 0.52, "0 to 0.3 eV": 0.28, "0 to 1.5 eV": 0.067}, "shares_at_the_fermi_level_percent": {"O 2p": 97, "Sr 4d": 2, "the rest": 1}, "states_at_the_fermi_level_per_eV_per_atom_of_its_element": {"Sr 4d": 0.039, "Sb 5s": 0.0, "Sb 5p": 0.008, "O 2p": 0.64}}, "structure": {"cell": {"a": 7.991}, "sites": [["Sr", "8c", 0.25, 0.25, 0.25], ["Mg", "4a", 0, 0, 0], ["Sb", "4b", 0.5, 0.5, 0.5], ["O", "24e", 0.2545, 0, 0]], "relaxed_in": "r²SCAN", "starting_structure": "a calculated one from the Open Quantum Materials Database"}, "ground_state": {"method": "r²SCAN", "program": "our DFT code", "energy_above_hull_meV_per_atom": 38, "magnetic_order": "ferromagnetic", "kind_of_order_is_decided_in_this_method": false}, "notes_on_the_results": {"notes": ["Within 1.5 eV of the Fermi level the density of states, per eV and atom and averaged over about 0.1 eV, is highest (1.22) at −0.90 eV. It stays above half of that from −2.68 to −0.28 eV, which reaches beyond those 1.5 eV. Within 1.5 eV of the Fermi level it is lowest (0.000) at the upper end of that range.", "The remaining notes are on the crystal's structure and ground state.", "The magnetic order is undecided, since the lowest states are too close to rank with confidence.", "The crystal's carriers and moments are those of holes in its anions' p bands. A functional without exact exchange spreads such holes too far, and so can a hybrid on the same symmetric structure. A real crystal would probably trap them, on single anions or in bonds between two, and not be a magnetic metal."]}, "run_times": {"this_property": ["Our DFT code, r²SCAN single point with density of states, 2 runs (10 atoms, 8×8×8 k-mesh, 14×14×14 k-mesh for the density of states, spin-polarised): 16 to 17 s each on 16 vCPUs (AMD EPYC).", "Of these, the runs added for the analysis of the shells (methods run: r²SCAN) used 4.3 vCPU-minutes.", "Of these, the runs added for the analysis of the Fermi level (methods run: r²SCAN) used 4.5 vCPU-minutes.", "A calculation may also rest on runs that weren't added for it."]}}